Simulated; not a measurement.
{"formula": "TaNbVO6", "space_group": "P-31c", "property": "infrared spectrum", "method": {"name": "r²SCAN+U (U = 1 eV on V), from the harmonic vibrations at Γ and the Born charges, with those charges from Berry phases, and with the electronic permittivity in HSE06", "program": "dft", "known_error": "In our tests of r²SCAN on 200 measured infrared and Raman lines of 41 crystals, half of the frequencies were within 1.6% and nine in ten within 7%, soft ones worst, but no intensity was compared with a measurement; none of those tests was on a magnet."}, "notes": ["In our tests HSE06's electronic permittivity was 5% below the measured one in MnO, and 7 to 25% below PBEsol+U's in four oxides.", "By symmetry, the optical modes are 3A1g + 8Eg, seen in Raman spectra alone; 5A2u + 9Eu, seen in infrared spectra alone; and 4A1u + 5A2g, seen in neither.", "Only a few kinds of bond are examined in naming a mode's motion, so it may also stretch others.", "The magnetic order has less symmetry than the atoms, and the modes are averaged over its domains, so any splitting that it causes is left out.", "The lines are at their harmonic, transverse frequencies. Stability away from Γ wasn't calculated. Intensities are areas, averaged over directions and for a mole of the formula as it's written. A relative one has the largest as 100, and is null where symmetry forbids the line. Brackets give the direction of the field that is absorbed. Only the main shares of the kinetic energy are given.", "The values leave out spin–orbit coupling.", "The remaining notes are on the crystal's structure and ground state.", "In our tests on oxides, the gap in r²SCAN with a U missed measured ones by 0.5 eV on average, and was about as often too wide as too narrow.", "r²SCAN+U can choose the wrong magnetic order, or give one to a crystal that really has none."], "caution": "Some of these results are doubtful; see the notes after them.", "structure": {"cell": {"a": 5.063, "c": 9.055}, "sites": [["Ta", "2c", "1/3", "2/3", 0.25], ["Nb", "2b", 0, 0, 0], ["V", "2d", "2/3", "1/3", 0.25], ["O", "12i", 0.0162, 0.3318, 0.1265]], "relaxed_in": "r²SCAN+U (U = 1 eV on V)", "starting_structure": "a calculated one from the Alexandria database"}, "values": {"infrared_active_lines": 14, "strongest_line_cm-1": 562, "its_intensity_km_per_mol": 2955, "total_intensity_km_per_mol": 17465, "highest_polar_longitudinal_frequency_cm-1": 782, "lines": [{"frequency_cm-1": 71, "symmetry": "Eu (⊥ c)", "relative_intensity": 75, "raman_active": false, "kinetic_energy": "Nb 51%, Ta 21%, O 21%"}, {"frequency_cm-1": 76, "symmetry": "A2u (∥ c)", "relative_intensity": 77, "raman_active": false, "kinetic_energy": "O 34%, V 31%, Ta 26%"}, {"frequency_cm-1": 138, "symmetry": "Eg", "relative_intensity": null, "raman_active": true, "kinetic_energy": "Ta 79%"}, {"frequency_cm-1": 140, "symmetry": "A2g", "relative_intensity": null, "raman_active": false, "kinetic_energy": "Ta 82%"}, {"frequency_cm-1": 208, "symmetry": "Eu (⊥ c)", "relative_intensity": 56, "raman_active": false, "kinetic_energy": "O 72%, Nb 20%"}, {"frequency_cm-1": 211, "symmetry": "A2g", "relative_intensity": null, "raman_active": false, "kinetic_energy": "V 71%, O 22%"}, {"frequency_cm-1": 214, "symmetry": "A2u (∥ c)", "relative_intensity": 38, "raman_active": false, "kinetic_energy": "Nb 44%, O 30%, Ta 16%"}, {"frequency_cm-1": 231, "symmetry": "Eg", "relative_intensity": null, "raman_active": true, "kinetic_energy": "V 45%, O 45%"}, {"frequency_cm-1": 233, "symmetry": "Eu (⊥ c)", "relative_intensity": 28, "raman_active": false, "kinetic_energy": "Nb 63%, O 19%, Ta 18%"}, {"frequency_cm-1": 267, "symmetry": "A1u", "relative_intensity": null, "raman_active": false, "kinetic_energy": "Nb 85%, O 15%"}, {"frequency_cm-1": 298, "symmetry": "Eu (⊥ c)", "relative_intensity": 48, "raman_active": false, "kinetic_energy": "O 67%, V 21%"}, {"frequency_cm-1": 300, "symmetry": "Eg", "relative_intensity": null, "raman_active": true, "kinetic_energy": "O 93%"}, {"frequency_cm-1": 311, "symmetry": "Eu (⊥ c)", "relative_intensity": 2, "raman_active": false, "kinetic_energy": "V 43%, O 29%, Nb 21%"}, {"frequency_cm-1": 326, "symmetry": "Eg", "relative_intensity": null, "raman_active": true, "kinetic_energy": "O 59%, V 39%"}, {"frequency_cm-1": 356, "symmetry": "A2u (∥ c)", "relative_intensity": 1, "raman_active": false, "kinetic_energy": "O 36%, V 31%, Nb 20%"}, {"frequency_cm-1": 374, "symmetry": "Eu (⊥ c)", "relative_intensity": 40, "raman_active": false, "kinetic_energy": "O 89%"}, {"frequency_cm-1": 390, "symmetry": "A1u", "relative_intensity": null, "raman_active": false, "kinetic_energy": "O 99%"}, {"frequency_cm-1": 397, "symmetry": "A2g", "relative_intensity": null, "raman_active": false, "kinetic_energy": "O 92%"}, {"frequency_cm-1": 411, "symmetry": "A2g", "relative_intensity": null, "raman_active": false, "kinetic_energy": "O 82%, V 17%"}, {"frequency_cm-1": 412, "symmetry": "A2u (∥ c)", "relative_intensity": 33, "raman_active": false, "kinetic_energy": "O 84%"}, {"frequency_cm-1": 421, "symmetry": "Eu (⊥ c)", "relative_intensity": 18, "raman_active": false, "kinetic_energy": "O 86%"}, {"frequency_cm-1": 423, "symmetry": "A2u (∥ c)", "relative_intensity": 74, "raman_active": false, "kinetic_energy": "O 93%", "motion": "stretches Ta–O"}, {"frequency_cm-1": 441, "symmetry": "A1g", "relative_intensity": null, "raman_active": true, "kinetic_energy": "O 100%"}, {"frequency_cm-1": 451, "symmetry": "Eg", "relative_intensity": null, "raman_active": true, "kinetic_energy": "O 96%"}, {"frequency_cm-1": 459, "symmetry": "A1g", "relative_intensity": null, "raman_active": true, "kinetic_energy": "O 100%"}, {"frequency_cm-1": 465, "symmetry": "Eg", "relative_intensity": null, "raman_active": true, "kinetic_energy": "O 98%"}, {"frequency_cm-1": 474, "symmetry": "A1u", "relative_intensity": null, "raman_active": false, "kinetic_energy": "O 92%"}, {"frequency_cm-1": 513, "symmetry": "Eu (⊥ c)", "relative_intensity": 0, "raman_active": false, "kinetic_energy": "O 96%", "motion": "stretches Nb–O and Ta–O"}, {"frequency_cm-1": 539, "symmetry": "Eg", "relative_intensity": null, "raman_active": true, "kinetic_energy": "O 99%", "motion": "stretches Nb–O and Ta–O"}, {"frequency_cm-1": 562, "symmetry": "Eu (⊥ c)", "relative_intensity": 100, "raman_active": false, "kinetic_energy": "O 99%", "motion": "stretches Ta–O and Nb–O"}, {"frequency_cm-1": 588, "symmetry": "Eg", "relative_intensity": null, "raman_active": true, "kinetic_energy": "O 98%", "motion": "stretches Nb–O and Ta–O"}, {"frequency_cm-1": 769, "symmetry": "A2g", "relative_intensity": null, "raman_active": false, "kinetic_energy": "O 95%", "motion": "stretches Nb–O and Ta–O"}, {"frequency_cm-1": 777, "symmetry": "A1u", "relative_intensity": null, "raman_active": false, "kinetic_energy": "O 94%", "motion": "stretches Nb–O and Ta–O"}, {"frequency_cm-1": 817, "symmetry": "A1g", "relative_intensity": null, "raman_active": true, "kinetic_energy": "O 100%", "motion": "stretches Ta–O and Nb–O"}]}, "ground_state": {"method": "r²SCAN+U", "program": "dft", "energy_above_hull_meV_per_atom": 39, "magnetic_order": "antiferromagnetic"}, "notes_on_the_results": {"notes": ["Those differ slightly, which adds to the error of any difference between the runs, and can by itself fail a check.", "The Born charges, as means over directions and each element's atoms, are 8.62 for Ta, 8.63 for Nb, 0.84 for V and −3.02 for O. A line's dipole needn't follow from the mean Born charges, since their principal values run from 0.53 to 1.48 for V and from −5.56 to −1.29 for O."]}, "run_times": {"this_property": ["r²SCAN+U finite-difference Γ-point phonons with their ground state (36 atoms, 54 k-points, spin-polarised): 37 min on 16 vCPUs (Intel Xeon).", "r²SCAN+U single point with Berry-phase polarisation, 28 runs (36 atoms, 160 k-points, spin-polarised): 34 s to 4.9 min each on 16 vCPUs, summing to 88 min.", "HSE06 single point (36 atoms, 24 k-points, spin-polarised): 99 s on 16 vCPUs (Intel Xeon).", "HSE06 DFPT permittivity and Born charges with their ground state (36 atoms, 24 k-points, further k-points of its own for the field's response, spin-polarised): 18 min on 32 vCPUs (AMD EPYC).", "r²SCAN+U finite-difference Γ-point phonons with their ground state (36 atoms, 224 k-points, spin-polarised): 4.0 h on 16 vCPUs (Intel Xeon).", "Together these used 108 vCPU-hours."]}}